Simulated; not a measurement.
{"formula": "CaV4O10", "space_group": "Pmm2", "property": "electronic permittivity and Born charges", "method": {"name": "HSE06 perturbation theory, with the ions held, on the structure from r²SCAN+U (U = 1 eV on V), in its magnetic order", "program": "dft", "known_error": "In our tests of HSE06 on 15 magnetic insulators, beside four in which it gave no value or didn't finish, the electronic permittivity was typically 6% from the measured one, and no crystal's mean error was much over 10%, except in two compounds of Eu, whose values were 20 and 51% too high."}, "notes": ["The indices and the reflectance, at normal incidence, hold well below the gap and above the vibrations, and the polarisability is by Clausius and Mossotti's relation. A single permittivity is a mean over directions, and the single index and the reflectance follow from the mean electronic permittivity. The principal indices are listed lowest first, and the birefringence is their spread.", "Tensors have x along a and y in the plane of a and b, and a Born tensor is that of the atom at its site's listed position, with a row for each direction of the field. An element's sites are numbered in the structure's order.", "The structure's stability wasn't tested in HSE06.", "The remaining notes are on the crystal's structure and ground state.", "r²SCAN+U can choose the wrong magnetic order, or give one to a crystal that really has none.", "A U can give moments to a compound with one d electron that really has none, as it does the metal SrVO₃, and VO₂, whose ions really pair."], "caution": "Some of these results are doubtful; see the notes after them.", "structure": {"cell": {"a": 3.578, "b": 11.289, "c": 4.816}, "sites": [["Ca", "1a", 0, 0, 0], ["V", "2g", 0, 0.3492, 0.2222], ["V", "2h", 0.5, 0.1552, 0.462], ["O", "1b", 0, 0.5, 0.3279], ["O", "1c", 0.5, 0, 0.3097], ["O", "2g", 0, 0.1768, 0.3204], ["O", "2g", 0, 0.3504, 0.8956], ["O", "2h", 0.5, 0.1274, 0.7976], ["O", "2h", 0.5, 0.3217, 0.3344]], "relaxed_in": "r²SCAN+U (U = 1 eV on V)", "starting_structure": "a calculated one from the Alexandria database"}, "values": {"electronic_permittivity": 4.02, "refractive_index": 2.01, "principal_refractive_indices": [1.852, 2.036, 2.119], "birefringence": 0.268, "reflectance_below_the_gap": 0.112, "electronic_polarisability_Å3_per_formula_unit": 23.3, "electronic_permittivity_tensor": [[4.14, 0, 0], [0, 4.49, 0], [0, 0, 3.43]], "born_charges_e": [{"site": "Ca", "mean": 2.69, "tensor": [[2.55, 0, 0], [0, 2.66, 0], [0, 0, 2.86]]}, {"site": "V1", "mean": 4.91, "tensor": [[5.79, 0, 0], [0, 6.05, 0.64], [0, 0.07, 2.91]]}, {"site": "V2", "mean": 3.87, "tensor": [[3.75, 0, 0], [0, 4.25, -0.55], [0, -0.07, 3.62]]}, {"site": "O1", "mean": -2.7, "tensor": [[-1.06, 0, 0], [0, -6.41, 0], [0, 0, -0.63]]}, {"site": "O2", "mean": -2.44, "tensor": [[-1.45, 0, 0], [0, -4.13, 0], [0, 0, -1.75]]}, {"site": "O3", "mean": -2.32, "tensor": [[-3.5, 0, 0], [0, -2.4, 0.4], [0, 0.11, -1.06]]}, {"site": "O4", "mean": -0.99, "tensor": [[-0.49, 0, 0], [0, -0.48, -0.25], [0, -0.12, -1.99]]}, {"site": "O5", "mean": -1.71, "tensor": [[-1.05, 0, 0], [0, -1.19, 0.68], [0, 0.4, -2.89]]}, {"site": "O6", "mean": -2.54, "tensor": [[-4.5, 0, 0], [0, -2.3, 0.73], [0, 0.46, -0.82]]}]}, "ground_state": {"method": "r²SCAN+U", "program": "dft", "energy_above_hull_meV_per_atom": 39, "magnetic_order": "antiferromagnetic"}, "notes_on_the_results": {"notes": ["Where the gap without exact exchange is narrow or closed, as it is here, HSE06's electronic permittivity can be far off.", "The remaining notes are on the crystal's structure and ground state.", "Learned potentials relaxed some other structures of this formula and put them higher, and DFT didn't calculate them, so one may still be lower."]}, "run_times": {"this_property": ["HSE06 single point (30 atoms, 25 k-points, spin-polarised): 8.8 min on 16 vCPUs (AMD EPYC).", "HSE06 DFPT permittivity and Born charges with their ground state (30 atoms, 25 k-points, further k-points of its own for the field's response, spin-polarised): 12 min on 32 vCPUs (AMD EPYC).", "Together these used 8.9 vCPU-hours."]}}